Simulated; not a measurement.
{"formula": "PrRhC2", "space_group": "Amm2", "property": "Seebeck coefficient against doping and temperature", "of": {"carriers": "holes"}, "method": {"name": "Boltzmann equation at a constant relaxation time, on HSE06's bands without spin–orbit coupling, as our own script fitted them to its levels and r²SCAN's", "program": "Our DFT code and BoltzTraP2 26.3.1", "known_error": "In our tests on five undoped semimetals at 300 K, it had the wrong sign in two, and missed the measured coefficients by 8 to 79 μV/K, while it gave another, Fe₂VAl, a false gap of about 1 eV. In later tests with our DFT code on ScAs and WSi₂, whose bands overlap by over 1 eV, it had the right signs, and missed their small coefficients by up to 7 μV/K. Our only test on a doped crystal whose bands overlap by over 0.1 eV in r²SCAN was Cu₃SbSe₄, which is really a semiconductor, and there it missed measured coefficients by up to 370 μV/K. Those tests were with spin–orbit coupling."}, "notes": ["Each mass is that of one parabolic band with as many holes and the same conductivity or Seebeck coefficient. Those are of the holes alone, and count the undoped crystal's own among them.", "The values without an axis are for grains of all orientations side by side.", "While one sign of carrier conducts, the coefficient depends on how the relaxation time changes with energy, and not on its length. The second set of values has scattering in proportion to the density of states, which in doped crystals missed measurements by more, nearly always falling short, and sometimes had the wrong sign. Among undoped semimetals it had the measured sign in CoSi, NbP, NbAs, TaAs and ScAs, but on r²SCAN's bands not in Fe₂VAl.", "Doping only moves the Fermi level in the static crystal's bands, which is crude at 10²¹ per cm³. Phonon drag and polarons are left out, and whether the crystal can be so doped or so heated isn't calculated.", "The remaining notes are on the crystal's structure and ground state.", "The crystal lies 11 meV per atom above another structure of this formula, one built by analogy with a form of PrCoC₂, in space group Cc.", "A real form can lie above another if it is made at high pressure or temperature. DFT can also misrank two forms, as r²SCAN puts rutile above anatase, and hcp Co above bcc.", "Pr is calculated as trivalent, with its 4f electrons held in the core, so their moment and levels are left out. Its PAW file is pslibrary's, regenerated with an added f projector that was set by agreement with VASP."], "caution": "Some of these results are doubtful; see the notes after them.", "structure": {"cell": {"a": 3.773, "b": 4.704, "c": 6.621}, "sites": [["Pr", "2a", 0, 0, 0], ["Rh", "2b", 0.5, 0, 0.3767], ["C", "4e", 0.5, 0.1427, 0.6853]], "relaxed_in": "r²SCAN", "starting_structure": "a calculated one from the Materials Project"}, "values": {"seebeck_coefficient_microvolt_per_K": null}, "ground_state": {"method": "r²SCAN", "program": "our DFT code", "energy_above_hull_meV_per_atom": 11, "magnetic_order_without_4f_moments": "none"}, "notes_on_the_results": {"notes": ["The interpolation puts a band edge 45 meV beyond every calculated level, which is more than our check allows. So the figures are only a guide, and aren't counted as this crystal's values.", "The bands are r²SCAN's, corrected by a fit to HSE06's own levels at 124 k-points. Near the edges the fit misses a point that is left out of it by about 20 meV, on average.", "The bands have an overlap of 0.59 eV, against an overlap of 0.69 eV in r²SCAN. A narrow gap or an overlap can change much with the method, and these results with it. The 4f electrons of Pr are held in the core. That leaves out their moments, which would scatter the carriers, and their levels, which may lie in the gap and trap them.", "Within 0.3 eV of their top, the valence bands have maxima at a point near k = (0.5, 0.08, 0) (2 valleys). Here k is in the reciprocal axes of the conventional cell. Near the valence band's top the fit misses one of HSE06's own levels by 26 meV, so a valley there may be only the fit's, and the holes' masses and coefficients may be well off. Near the conduction band's bottom the fit misses one of HSE06's own levels by 39 meV. Valleys with a barrier of under 15 meV between them count as one.", "These bands leave out spin–orbit coupling, which our DFT code can't give with the PAW files that we made to hold 4f in the core. It would change the coefficient wherever it splits or moves a band's edge. In VASP's r²SCAN, the bands have an overlap of 0.70 eV with it, and an overlap of 0.71 eV without.", "BoltzTraP2 interpolated the bands from 634 k-points that symmetry leaves distinct, and misses further points in and around the overlap by about 6 meV.", "If the real crystal has a gap, even HSE06 may leave it too narrow or closed, since the structure was relaxed without one, which can move the bonds that set it.", "The undoped crystal's own electrons and holes change the coefficient by 10 μV/K or more up to 10²¹ per cm³ at 300 K, up to 10²¹ at 600 K and up to 10²¹ at 900 K, and the second set's often at heavier doping and lower temperature too. Those values, of which some even have their sign reversed, hang on the overlap, and on giving electrons and holes the same relaxation time.", "The undoped values hang on the overlap, and the coefficient above all on the assumption that electrons and holes have the same relaxation time. At 300 and 600 K the two sets disagree even in its sign, so the bands alone don't settle it.", "No doping that was calculated gives the coefficient the carriers' own sign, so they have no power factor."]}, "run_times": {"this_property": ["Our DFT code, r²SCAN single point with band energies, 6 runs (4 atoms, 900 k-points): from 9 s (bands at 34 k-points) to 15 s (bands at 123 k-points) on 4 vCPUs (AMD EPYC), summing to 74 s.", "Gaussian-process model of a hybrid's correction to the bands, 5 runs: 1 to 2 s each on 4 vCPUs (AMD EPYC), summing to 7 s.", "Our DFT code, HSE06 single point with band energies, 4 runs (4 atoms, 150 k-points, light settings): from 83 s to 98 s (both of those: bands at 20 k-points) on 16 vCPUs (AMD EPYC), summing to 6.3 min.", "BoltzTraP2, band interpolation and Boltzmann transport (4 atoms, 4 bands, 634 irreducible k-points): 9 s on 4 vCPUs (AMD EPYC).", "BoltzTraP2, band interpolation and search for valleys (4 atoms, 4 bands, 634 irreducible k-points): 7 s on 4 vCPUs (AMD EPYC).", "Together these used 1.8 vCPU-hours."]}}